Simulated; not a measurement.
{"formula": "Sc8Ni2Ru", "space_group": "C2/m", "property": "optical response and colour of a metal", "method": {"name": "r²SCAN", "program": "dft", "known_error": "In our tests on 21 metals, its reflectance near 633 nm missed the measured one by 4 percentage points in the median, but by 19 to 28 in copper, TiN and AuAl₂, and in an earlier test by 38 in VN."}, "notes": ["The spectrum is that of independent particles, without local fields or spin–orbit coupling. The free electrons' damping isn't calculated, but taken as 0.1 eV. The transitions between bands are smeared by 0.1 eV, and their lifetimes, which would smooth peaks and dips, are left out.", "A reflectance is a flat surface's at normal incidence, and the colour is that of its mirror reflection in daylight. They and ε are means over polarisations. The film is free-standing and has that mean ε, and the sunlight is AM1.5G. The sphere is far smaller than the wavelength, and a value for a range is a mean over photon energy. The dip is the lowest clear local minimum from 390 to 750 nm, and its place is only rough.", "The lowest plasmon is taken as the first energy at which ε₁ rises through zero with an ε₂ under 2, or under 5 if that zero is sharp. The strongest peak of energy loss can lie far higher. Over 8 eV ε₁ often grazes zero, so the plasmon can be many eV wide, and another zero could have counted. Its energy hasn't been tested against measurement."], "values": {"unscreened_plasma_energy_of_free_electrons_eV": 2.09, "least_unscreened_plasma_energy_over_polarisations_eV": 1.55, "polarisation_of_plasmon_and_onset": "in the direction in which the crystal conducts best", "lowest_plasmon_eV": 12.93, "interband_onset_eV": null, "reflectance_percent": {"450 nm": 48, "550 nm": 47, "633 nm": 50, "650 nm": 50}, "permittivity_at_633_nm": {"ε1": 4.3, "ε2": 19}, "dip_in_reflectance": {"wavelength_nm": 510, "reflectance_percent": 45}, "interband_ε2": {"0.5 eV": 44, "0.75 eV": 35, "1 eV": 23, "1.25 eV": 21, "1.5 eV": 20, "2 eV": 19, "3 eV": 16, "5 eV": 6.1}, "colour_CIELAB": {"L*": 74, "a*": 3, "b*": 0, "C*": 3}, "sunlight_absorbed_by_an_opaque_piece_percent": 49, "daylight_through_a_10_nm_film_percent": 27, "width_of_hyperbolic_range_eV": 0.0, "absorption_of_a_small_sphere_in_water_um2_per_um3": {"400 to 700 nm": 13, "700 to 1350 nm": 5.6}, "mean_interband_ε2_from_800_to_2500_nm": 27}, "structure": {"cell": {"a": 15.667, "b": 4.671, "c": 6.234, "beta": 108.64}, "sites": [["Sc", "4i", 0.0971, 0, 0.4515], ["Sc", "4i", 0.1709, 0, 0.9728], ["Sc", "4i", 0.3046, 0, 0.6917], ["Sc", "4i", 0.4667, 0, 0.2067], ["Ni", "4i", 0.3171, 0, 0.3047], ["Ru", "2a", 0, 0, 0]], "relaxed_in": "r²SCAN", "starting_structure": "a calculated one from the Alexandria database"}, "ground_state": {"method": "r²SCAN", "program": "dft", "energy_above_hull_meV_per_atom": 0, "magnetic_order": "none"}, "notes_on_the_results": {"notes": ["The free electrons' plasma energy is 2.09 eV (2.6 along b, 2.0 at 3° from c and 1.6 nearly perpendicular to the bc plane). The plasmon is given for light polarised in the direction in which the crystal conducts best. That polarisation's ε₁ first rises through zero at 0.75 eV, but with an ε₂ of 28 that is too damped to count as a plasmon. The lowest zero that is sharp, or has little loss, is the plasmon at 12.93 eV.", "For light polarised in the direction in which the crystal conducts best, the ε₂ of the transitions between bands is already over 1 at 0.3 eV, the lowest energy that is looked at, so no onset is given. A clear window, in which it stays under 1 just above the plasmon, is looked for only where the plasmon lies under 5 eV.", "At 633 nm, depending on the polarisation, the reflectance runs from 45 to 53%, a contrast of 8 points.", "The absorption of a small sphere of it in water has no strong, clear peak between 0.5 and 5 eV, but rises to 88 μm² per μm³ by 5 eV. The sphere's plasmon needs ε₁ near −3.5 and a small ε₂.", "From 0.3 eV, the lowest energy that is looked at, to 0.75 eV, ε₁ is negative for one polarisation and positive for another, and that is the widest of several such stretches. But to count as hyperbolic it has to be larger in size than ε₂ in both, and no such range is 0.05 eV wide. Within that stretch it comes nearest at 0.44 eV, where ε is −19 + 46i along b and 14 + 60i at 6° from a."]}, "run_times": {"this_property": ["r²SCAN single point with independent-particle optics (11 atoms, 315 k-points, 189 bands, k·p interpolation between the k-points): 61 s on 16 vCPUs (AMD EPYC)."]}}